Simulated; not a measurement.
{"formula": "FeAu2", "space_group": "I4/mmm", "property": "plasma frequency and Fermi velocity", "method": {"name": "r²SCAN", "program": "The DFT code and BoltzTraP2 26.3.1", "known_error": "In our tests on 28 metals, its plasma frequencies missed the measured ones by 13% in the median and were mostly too high, most of all in the magnets Fe and FeSn, at 1.7 and 2.6 times the measured."}, "notes": ["BoltzTraP2 interpolated the bands from 507 irreducible k-points. The sums over the Fermi surface are at 300 K, without spin–orbit coupling. The plasma frequency is Drude's, unscreened. All electrons are taken to have one mean free path λ, which isn't calculated. Correlations that make electrons heavier are left out.", "These are the figures of the magnetic order that is given, and can change much with that order.", "The remaining notes are on the crystal's structure and ground state.", "r²SCAN puts the magnetic metals Cr, Fe and Co too low in energy beside many of their compounds, so one that has been made can seem unstable, most of all where that element is among its competing phases.", "r²SCAN can give a metal moments that are too large, or that the real one lacks, and can choose the wrong order."], "structure": {"cell": {"a": 2.839, "c": 11.892}, "sites": [["Fe", "2a", 0, 0, 0], ["Au", "4e", 0, 0, 0.3443]], "relaxed_in": "r²SCAN", "starting_structure": "a calculated one from the Alexandria database"}, "values": {"plasma_frequency_eV": 5.44, "rms_fermi_velocity_1e5_m_per_s": 5.69, "resistivity_times_mean_free_path_1e-16_ohm_m2": 10.4, "lowest_plasma_frequency_eV": 3.98, "highest_plasma_frequency_eV": 6.04, "resistivity_times_mean_free_path_along_best_axis_1e-16_ohm_m2": 8.33, "resistivity_times_mean_free_path_along_worst_axis_1e-16_ohm_m2": 21.0}, "ground_state": {"method": "r²SCAN", "program": "dft", "energy_above_hull_meV_per_atom": 51, "magnetic_order": "antiferromagnetic"}, "notes_on_the_results": {"notes": ["The plasma frequency is 6.04 eV in the ab plane and 3.98 along c, with a root mean square of 5.44. On their own k-mesh, these sums have 0.56 states per eV and atom at the Fermi level.", "The resistivity times λ is 8.33 × 10⁻¹⁶ Ω m² in the ab plane and 21.0 along c, with a harmonic mean of 10.4."]}, "run_times": {"this_property": ["r²SCAN single point with band energies, 5 runs (6 atoms, 2,304 k-points, spin-polarised): from 15 s (bands at 90 k-points) to 26 s (bands at 507 k-points) on 16 vCPUs (AMD EPYC), summing to 1.7 min.", "BoltzTraP2, band interpolation and Boltzmann transport, 3 runs (6 atoms, 16 bands): from 21 s (90 irreducible k-points) to 41 s (507 irreducible k-points) on 4 vCPUs (Intel Xeon), summing to 88 s.", "Together these used 33 vCPU-minutes."]}}